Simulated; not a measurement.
{"formula": "Tl2Cu2I5", "space_group": "C2/m", "property": "relaxed structure and formation energy", "method": {"name": "r²SCAN+rVV10", "program": "our DFT code"}, "notes": ["A learned potential took the relaxation's first steps, and DFT finished it. No distortion of lower symmetry was looked for, except any that an order of spins or orbitals brings, so the crystal may be unstable against one.", "The values with spin–orbit coupling rest on a further run, with no atom moved. All the others leave it out. In our tests on six compounds, our DFT code and VASP differed by 0.01 eV per atom on average in the coupling's effect on the formation energy.", "The hull is built from a list of measured and predicted phases of these elements, in the same method. Most of those were relaxed by a learned potential and then loosely by DFT, which in a few left the potential's cell as it was.", "In our tests the cohesive energies of 22 transition metals missed by 0.4 eV per atom on average, and a compound carries its elements' errors in proportion.", "Without spin–orbit coupling, which lowers free atoms of Tl, Pb, Bi and Po, the cohesive energy is too high.", "The states at the Fermi level are averaged over about 0.1 eV.", "A label such as I1 counts that element's sites, in the structure's order.", "The formation energy is relative to hcp Tl, fcc Cu and solid I₂.", "Our list of phases has no other structure of this formula, so none was compared.", "r²SCAN binds monovalent Cu in halides too weakly against divalent Cu and the metal, by 0.3 to 0.5 eV for each Cu atom in our tests against measurement. So it makes the real CuCl, CuBr and CuI unstable, and halides with less Cu too stable."], "caution": "Some of these results are doubtful; see the notes after them.", "values": {"formation_energy_eV_per_atom": -0.34, "energy_above_hull_meV_per_atom": 96, "cohesive_energy_eV_per_atom": 2.59, "band_gap_eV": 0.0, "states_at_fermi_level_per_eV_per_atom": 0.72, "unenhanced_sommerfeld_coefficient_mJ_per_K2_per_mol_of_atoms": 1.69, "density_g_per_cm3": 6.07, "volume_Å3_per_atom": 35.58, "magnetic_order": "none", "formation_energy_with_spin_orbit_eV_per_atom": -0.31, "band_gap_with_spin_orbit_eV": 0.0, "states_at_fermi_level_with_spin_orbit_per_eV_per_atom": 0.58, "dimensions_of_bonding": 3, "is_polar": false, "nearest_neighbours_Å": {"Cu–I": 2.54, "Tl–I": 3.3}, "neighbours": {"Tl": "6 I at 3.30 to 3.91 Å [1 more I at 4.45 Å]", "Cu": "4 I (1 at 2.54, 1 at 2.61 and 2 at 2.62 Å) [CuI₄ tetrahedron, angles 104 to 122°]", "I1": "4 Tl at 3.30 Å", "I2": "1 Cu at 2.54 Å and 3 Tl (2 at 3.42 and 1 at 3.56 Å)", "I3": "3 Cu (1 at 2.61 and 2 at 2.62 Å) and 1 Tl at 3.91 Å"}, "shortest_distances_of_other_pairs_Å": {"Cu–Cu": 3.22, "Tl–Tl": 3.94}, "lowest_mixture_of_other_formulas": [{"formula": "Cu3I4", "space_group": "P-43m", "share_of_atoms": 0.518, "formation_energy_eV_per_atom": -0.217, "structure_is_from": "OQMD"}, {"formula": "TlI", "space_group": "Cmcm", "share_of_atoms": 0.407, "formation_energy_eV_per_atom": -0.724, "structure_is_from": "the Materials Project"}, {"formula": "TlI3", "space_group": "Pnma", "share_of_atoms": 0.074, "formation_energy_eV_per_atom": -0.383, "structure_is_from": "the Materials Project"}], "energy_above_that_mixture_meV_per_atom": 96}, "structure": {"cell": {"a": 16.598, "b": 4.307, "c": 10.096, "beta": 117.45}, "sites": [["Tl", "4i", 0.3507, 0, 1.004], ["Cu", "4i", 0.1906, 0, 0.5356], ["I", "2a", 0, 0, 0], ["I", "4i", 0.1224, 0, 0.7153], ["I", "4i", 0.3659, 0, 0.6289]], "relaxed_in": "r²SCAN+rVV10", "before_relaxation": {"source": "a calculated one from the Alexandria database", "space_group": "C2/m", "cell": {"a": 19.079, "b": 4.306, "c": 9.906, "beta": 107.93}, "sites": [["Tl", "4i", 0.3641, 0, 0.9971], ["Cu", "4i", 0.2102, 0, 0.5349], ["I", "2a", 0, 0, 0], ["I", "4i", 0.1792, 0, 0.7766], ["I", "4i", 0.3551, 0, 0.6028]]}}, "notes_on_the_results": {"notes": ["The crystal's relaxation moved far from the starting structure.", "Through its 6 I, Tl shares edges with 5 Tl and 1 Cu, and corners with 2 Tl (Tl–I–Tl 180°) and 4 Cu. Through its 4 I, Cu shares edges with 1 Tl and 2 Cu, and corners with 4 Tl and 2 Cu (Cu–I–Cu 111°).", "No lower state came from starting with parallel or opposed spins."], "on_the_method": {"known_error": "On compounds with a large volume per atom in our tests, it missed measured formation enthalpies by 0.06 eV per atom and volumes by 1.7% on average. Its competing phases and elements may have used any of our builds. Put on one zero, their energies agreed within 0.13 meV per atom in nine of ten, but about one magnetic run in fifty ended in another state."}}, "run_times": {"relaxation_and_ground_state": ["The learned potential PET-MAD, first guess at the structure, which DFT may not use (9 atoms): 11 s on 4 vCPUs (AMD EPYC).", "Our DFT code, r²SCAN+rVV10 single point, 9 runs (9 atoms): from 15 s (60 k-points, light settings) to 40 s (60 k-points, spin-polarised, light settings) on 4 vCPUs (Intel Xeon), summing to 4.0 min.", "Our DFT code, r²SCAN+rVV10 single point, 8 runs (18 atoms, spin-polarised, light settings): from 16 s to 22 s (both of those: 30 k-points) on 16 vCPUs (Intel Xeon), summing to 2.5 min.", "Our DFT code, r²SCAN+rVV10 relaxation, 3 runs (9 atoms): from 26 s (288 k-points, 2 steps) to 63 s (108 k-points, 16 steps) on 16 vCPUs (Intel Xeon), summing to 2.1 min.", "Our DFT code, r²SCAN+rVV10 single point with band energies (9 atoms, 144 k-points, bands at 225 k-points): 32 s on 16 vCPUs (Intel Xeon).", "Our DFT code, r²SCAN+rVV10 single point with density of states (9 atoms, 60 k-points, 480-point k-mesh for the density of states): 16 s on 16 vCPUs (Intel Xeon).", "Our DFT code, r²SCAN+rVV10+SOC single point with density of states (9 atoms, 60 k-points, 480-point k-mesh for the density of states): 43 s on 16 vCPUs (Intel Xeon).", "Together these used 1.9 vCPU-hours."]}}